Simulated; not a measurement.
{"formula": "TiCo3", "space_group": "R-3m", "property": "Bader charges", "method": {"name": "r²SCAN, with Bader's analysis of the density", "program": "our DFT code", "known_error": "In our tests on over 100 crystals, our DFT code's and VASP's mean charges of an element differed by 0.01 e in the median, and by about 0.3 e at most, in perchlorates, where our DFT code's match a calculation with all the electrons."}, "notes": ["Sites are numbered by element in the order of the structure's list, and are given only where an element's atoms differ by 0.05 e or more.", "A Bader charge is not an oxidation state: in a salt it's usually smaller, and in an alloy it also counts how the atoms share the space.", "Our own script averages the atoms' charges, and gives any maximum of the density on a bond between two like atoms of a non-metal or metalloid to those atoms.", "Electrons between the atoms, as in an electride, count as an atom's unless the density has a maximum there.", "The remaining notes are on the crystal's structure and ground state.", "r²SCAN puts the magnetic metals Cr, Fe and Co too low in energy beside many of their compounds, so one that has been made can seem unstable, most of all where that element is among its competing phases.", "r²SCAN can give a metal moments that are too large, or that the real one lacks, and can choose the wrong order."], "caution": "The crystal's structure or ground state is in some doubt; see the notes after the results.", "values": {"mean_charges_e": {"Ti": 1.38, "Co": -0.46}, "charges_of_unlike_sites_e": {"Co1": -0.42, "Co2": -0.48}, "mean_basin_volumes_Å3": {"Ti": 9.0, "Co": 12.5}}, "structure": {"cell": {"a": 5.068, "c": 18.799}, "sites": [["Ti", "3a", 0, 0, 0], ["Ti", "6c", 0, 0, 0.2182], ["Co", "9e", 0.5, 0, 0], ["Co", "18h", 0.1607, 0.8393, 0.5574]], "relaxed_in": "r²SCAN", "starting_structure": "a calculated one from the Alexandria database"}, "ground_state": {"method": "r²SCAN", "program": "our DFT code", "energy_above_hull_meV_per_atom": 66, "magnetic_order": "ferrimagnetic"}, "notes_on_the_results": {"notes": ["The remaining notes are on the crystal's structure and ground state.", "Another structure of this formula, a measured one (COD 1523987) in space group Pm-3m, lies 22 meV per atom below the crystal."]}, "run_times": {"this_property": ["Our DFT code, r²SCAN single point with Bader charges (12 atoms, 700 k-points, spin-polarised): 17 s on 16 vCPUs (AMD EPYC)."]}}